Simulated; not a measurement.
{"formula": "C9H10N2OS", "space_group": "P2_1", "property": "effective masses", "method": {"name": "r²SCAN+rVV10 without spin–orbit coupling or phonons, as the bare bands' conductivity masses, averaged over each edge's carriers at 300 K", "program": "The DFT code and BoltzTraP2 26.3.1"}, "notes": ["A carrier's mass is the harmonic mean over directions.", "The distance to the next band is the least at one k-point, among the states within 0.1 eV of the edge.", "Values are capped at 50 mₑ. A heavier mass is only rough, and the interpolation's noise can make it far too light.", "Coordinates of k are in the reciprocal axes of the conventional cell.", "The remaining notes are on the crystal's structure and ground state.", "In a crystal of molecules, the gap in r²SCAN+rVV10 was typically 35 to 45% narrower than by G₀W₀ in our tests."], "structure": {"cell": {"a": 6.873, "b": 5.055, "c": 13.423, "beta": 104.83}, "sites": [["C", "2a", 0.0007, 0, 0.3019], ["C", "2a", 0.0085, 0.1596, 0.3863], ["C", "2a", 0.016, 0.6164, 0.1369], ["C", "2a", 0.1826, 0.9039, 0.2858], ["C", "2a", 0.1942, 0.2228, 0.4529], ["C", "2a", 0.1862, 0.7362, 0.1987], ["C", "2a", 0.3518, 0.4954, 0.0558], ["C", "2a", 0.3651, 0.1219, 0.4302], ["C", "2a", 0.4237, -0.0031, 0.7406], ["H", "2a", 0.129, 0.738, 0.5995], ["H", "2a", 0.1415, 0.4545, 0.7525], ["H", "2a", 0.2058, 0.3475, 0.5197], ["H", "2a", 0.2505, 0.6089, -0.0049], ["H", "2a", 0.287, 0.3076, 0.0705], ["H", "2a", 0.2899, 0.9729, 0.7693], ["H", "2a", 0.3929, 0.1077, 0.6688], ["H", "2a", 0.4965, 0.4651, 0.0382], ["H", "2a", 0.513, 0.1669, 0.4796], ["H", "2a", 0.4936, 0.8062, 0.7345], ["O", "2a", 0.4882, 0.435, 0.8478], ["N", "2a", 0.1281, 0.0131, 0.9129], ["N", "2a", 0.3624, 0.9659, 0.3496], ["S", "2a", 0.4079, 0.6929, 0.167]], "relaxed_in": "r²SCAN+rVV10", "starting_structure": "a measured one from the Crystallography Open Database"}, "values": {"electron_mass_mₑ": 3.6, "electron_masses_by_direction_mₑ": {"along b": 1.4, "at 5° from a": 11, "at 5° from the normal to the ab plane": "over 50"}, "electron_density_of_states_mass_mₑ": 4.5, "effective_density_of_conduction_states_at_300_K_per_cm3": 2.4e+20, "conduction_bottom_at": "zone-boundary point k = (0, 0, 0.5)", "distance_to_the_next_conduction_band_eV": 0.32, "hole_mass_mₑ": 6.2, "hole_masses_by_direction_mₑ": {"at 14° from [10−1]": 4.1, "at 22° from [101]": 5.2, "along b": 21}, "hole_density_of_states_mass_mₑ": 6.2, "effective_density_of_valence_states_at_300_K_per_cm3": 3.9e+20, "valence_top_at": "Γ", "distance_to_the_next_valence_band_eV": 0.0}, "ground_state": {"method": "r²SCAN+rVV10", "program": "dft", "energy_above_hull_meV_per_atom": 304, "magnetic_order": "none"}, "notes_on_the_results": {"notes": ["The conduction band comes within 0.02 eV of its bottom at Γ too.", "Electrons, whose edge lies at the zone-boundary point k = (0, 0, 0.5): 1.39 mₑ along b, 11.2 at 5° from a and 58 at 5° from the normal to the ab plane, with a harmonic mean of 3.63. Their band comes within 0.02 eV of that edge at Γ, where the gap counts as direct. Their density-of-states mass, with all bands and valleys, is 4.47 mₑ. At the edge's own wavevector, the next band lies 0.46 eV higher. Among the states within 0.1 eV of the edge, that vertical distance falls to about 0.32 eV."], "on_the_method": {"known_error": "We have no test on crystals of molecules or on bands as narrow as its electrons' and holes', whose masses depend strongly on the functional, and whose real carriers often hop as small polarons."}}, "run_times": {"this_property": ["r²SCAN+rVV10 single point with band energies, 5 runs (46 atoms, 24 k-points): from 13 s (bands at 10 k-points) to 66 s (bands at 320 k-points) on 16 vCPUs (AMD EPYC), summing to 3.2 min.", "BoltzTraP2, band interpolation and Boltzmann transport (46 atoms, 4 bands, 232 irreducible k-points): 3 s on 4 vCPUs (Intel Xeon).", "Together these used 51 vCPU-minutes."]}}